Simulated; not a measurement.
{"material": "amorphous SiO₂/largely crystalline HfO₂ with an oxide layer of 50% Al and 50% Mg", "family": "dipole layers between amorphous silica and largely crystalline hafnia", "design": {"dopant": "Al", "codopant": "Mg", "share": 50}, "added_cations_1e14_per_cm2": {"Al": 3.63, "Mg": 3.63}, "method": "Learned potentials made this structure. NEP89 quenched the two films, and PET-MAD relaxed them, and then, with every mass set to 25 u, melted the middle of the stack at 5000 K, held it at 3200 K for 4.5 ps, cooled it to 1400 K in 9 ps and then to 100 K, and relaxed it. r²SCAN at 500 eV (PAW, Γ point, dipole correction) then relaxed it for up to 12 steps, towards 0.12 eV/Å. Atoms tagged 0 stayed where the potentials put them, and those tagged 2 moved as one body. The undoped stacks' and crystalline oxides' values were calculated beforehand in the DFT code, with the same PAW files. A threshold shift is the vacuum step of a blank, which is the same stack with a layer of HfO₂, less this stack's.", "check_against_measurements": "This method missed its check: for six elements, differences between mean shifts were 0.32 V off, where 0.25 was allowed and predicting no change gives 0.44. That supports a large change's direction, and not its size. The other quantities are unchecked. Measured with Al alone, in other stacks: +40 mV for each 10¹⁴/cm² (Suarez-Segovia et al., IEEE Electron Device Letters), and +0.12 V for 0.56 nm of its oxide (Zheng et al., IEEE Transactions on Electron Devices, 2022).", "limits": "There is no silicon channel, gate metal or fixed charge, and the layer was put at the interface by hand. The potentials have no explicit long-range electrostatics. PET-MAD's energies favour large dipoles more than r²SCAN's do, so it probably exaggerates differences between layers. The slab's free faces can set its gap. The melt's height is fixed by an assumed volume for each oxide, which the added thickness mostly repeats.", "note": "This is one small glass. Its step scatters from glass to glass by 0.6 to 1.2 V, depending on the layer, so only the mean of many is a prediction. A state's shares are as the DFT code divides it among the atoms, and another division would give other shares.", "zero_of_the_shifts": "The blank only adds HfO₂ to HfO₂, which should shift nothing, yet its vacuum step lies 0.26 ± 0.05 V from that of the stack with no layer, for an unknown cause. So the zero of these shifts is unsure by about that much, and those from the blank were mostly more negative than the measured ones.", "threshold_shift_of_all_cells_V": {"mean": -0.264, "standard_error": 0.083, "cells": 128, "mean_from_the_stack_with_no_layer": 0.0}, "r2SCAN": {"vacuum_step_hafnia_less_silica_eV": -2.687, "slab_gap_eV": 3.589, "highest_filled_state_shares": {"O": 0.96, "Si": 0.03, "Hf": 0.01, "Al": 0.01, "Mg": 0.0}, "lowest_empty_state_shares": {"O": 0.39, "Si": 0.0, "Hf": 0.61, "Al": 0.0, "Mg": 0.0}, "threshold_shift_V": 1.348, "largest_force_left_eV_per_angstrom": 0.114, "dopants": {"Al": {"effective_coordination_number": 3.83, "oxygen_bond_angstrom": 1.748, "share_of_its_oxygens_on_Si": 0.31, "share_of_its_oxygens_on_Hf": 0.62}, "Mg": {"effective_coordination_number": 4.58, "oxygen_bond_angstrom": 2.04, "share_of_its_oxygens_on_Si": 0.31, "share_of_its_oxygens_on_Hf": 0.75}}, "Si_O_Si_bridges": 43, "oxygens_on_one_Si": 10, "O_O_bonds": 0}, "structure_from_the_learned_potentials": {"cell_angstrom": [10.5, 10.5, 29.0], "elements": "O Si O O O O Si O O O Si O O O Si O O Si O Si O Si O O O Si O Si Si O Si Si O O O O Si O O O O O Si O O O O O Si Si Si Si O O O O O O O O Si O O Si Si Si O O Si O Si O Hf O O O Hf Hf Hf O O O Hf Hf O O O Hf Hf O O Hf O O O O Hf O O Hf Hf Hf O O O O O O Hf O Hf O O O O O Hf O Hf Hf O Hf O Hf O O O O O O Hf O Hf O O O O O Hf Hf O O O O O Al O Mg O Mg Mg O O Al O Al Al O Mg O O O", "tags": "101011110110010110111010100010111101110000100001001010100100000101101100222222211122122112121111122112221122211121212121212121212211221212111211111111111111111111", "positions_angstrom": [[6.888, 1.896, 15.928], [9.276, 6.598, 9.094], [1.927, 0.174, 11.251], [2.996, 5.014, 5.377], [8.548, 3.364, 10.498], [9.041, 9.435, 13.263], [10.384, 10.095, 16.478], [0.156, 1.34, 12.859], [1.563, 6.036, 7.108], [8.578, 6.136, 10.472], [1.599, 1.443, 12.218], [9.256, 2.443, 7.661], [2.486, 1.594, 9.101], [5.028, 2.123, 13.526], [8.118, 1.306, 7.55], [8.386, 0.803, 11.369], [2.531, 1.615, 13.54], [5.619, 5.34, 8.648], [4.257, 1.088, 11.104], [3.094, 0.494, 10.151], [8.06, 7.305, 14.701], [3.418, 9.474, 7.631], [2.489, 4.925, 10.178], [8.483, 7.932, 8.575], [9.073, 9.234, 15.951], [4.455, 5.193, 6.08], [5.246, 6.572, 5.717], [1.819, 4.564, 6.444], [10.121, 1.794, 14.318], [4.248, 5.209, 7.737], [4.951, 2.312, 11.911], [1.175, 4.004, 10.419], [9.969, 2.807, 19.869], [0.041, 4.754, 11.306], [0.328, 7.123, 9.04], [6.649, 10.483, 13.148], [8.179, 0.312, 12.913], [4.12, 3.667, 11.783], [0.644, 3.569, 8.948], [4.739, 2.2, 7.794], [10.146, 8.079, 6.666], [4.772, 8.794, 7.055], [9.273, 8.38, 14.456], [6.522, 4.073, 8.129], [7.016, 1.912, 6.516], [3.622, 9.763, 9.233], [6.17, 6.789, 8.175], [6.37, 2.462, 11.228], [5.922, 2.996, 7.038], [5.887, 7.631, 6.802], [7.686, 1.962, 10.46], [8.675, 8.676, 7.15], [4.256, 0.176, 15.007], [8.685, 10.321, 7.198], [1.64, 2.759, 11.321], [0.257, 4.085, 6.341], [2.465, 3.141, 6.965], [0.248, 7.752, 14.526], [2.119, 8.528, 7.484], [7.323, 1.287, 8.965], [10.026, 3.853, 7.794], [3.101, 0.407, 6.898], [5.366, 3.873, 5.778], [3.836, 5.076, 11.067], [0.922, 7.451, 7.547], [8.905, 4.765, 11.322], [8.207, 4.978, 12.744], [9.201, 5.213, 8.195], [3.824, 1.677, 14.509], [5.175, 5.366, 10.178], [3.167, 1.871, 7.646], [7.318, 8.254, 6.312], [9.72, 2.349, 22.094], [8.365, 9.353, 23.554], [3.114, 5.849, 23.564], [8.364, 5.848, 23.556], [9.733, 5.848, 22.087], [7.063, 4.096, 23.193], [9.732, 9.35, 22.085], [3.318, 8.126, 15.548], [5.683, 9.296, 20.063], [3.262, 9.155, 18.783], [1.818, 7.598, 23.194], [7.07, 7.599, 23.185], [3.255, 4.126, 18.568], [8.306, 0.613, 21.604], [5.915, 2.351, 23.622], [1.642, 10.462, 18.719], [10.07, 7.116, 18.79], [3.056, 4.091, 21.613], [0.855, 3.859, 17.383], [1.81, 0.601, 23.201], [9.276, 5.724, 19.951], [6.18, 9.461, 15.942], [3.603, 6.194, 12.174], [0.228, 0.673, 15.359], [4.068, 9.446, 16.842], [0.662, 2.349, 23.623], [5.585, 4.097, 21.809], [3.827, 2.272, 17.957], [4.675, 5.507, 18.096], [4.48, 5.849, 22.091], [0.337, 4.096, 21.811], [5.925, 5.854, 23.614], [8.429, 3.463, 17.702], [7.33, 2.326, 19.847], [3.069, 7.601, 21.61], [5.584, 0.603, 21.809], [4.468, 2.35, 22.1], [4.647, 2.038, 19.849], [2.596, 7.362, 19.538], [4.359, 6.334, 19.942], [5.926, 9.348, 23.615], [2.06, 1.891, 19.159], [5.595, 7.601, 21.797], [10.388, 6.374, 17.009], [7.063, 0.602, 23.193], [7.621, 0.251, 18.23], [4.48, 9.351, 22.093], [1.55, 7.129, 15.947], [3.106, 2.352, 23.582], [6.532, 7.562, 19.554], [8.307, 4.09, 21.605], [7.992, 4.14, 19.562], [0.673, 5.853, 23.618], [3.456, 2.641, 15.772], [3.114, 9.352, 23.565], [2.959, 6.666, 17.677], [0.336, 0.603, 21.81], [3.055, 0.613, 21.615], [4.124, 6.667, 13.988], [5.495, 3.814, 17.343], [1.812, 4.096, 23.2], [8.357, 2.351, 23.573], [1.05, 9.04, 16.903], [0.347, 7.6, 21.801], [2.43, 5.617, 15.02], [8.32, 7.601, 21.6], [6.178, 0.74, 19.65], [1.238, 3.81, 19.257], [8.208, 7.879, 18.491], [0.672, 9.346, 23.617], [7.907, 4.716, 15.593], [2.781, 0.515, 17.18], [4.995, 8.295, 13.498], [7.457, 5.636, 14.176], [10.297, 0.408, 17.9], [9.696, 4.384, 16.388], [8.57, 1.468, 14.012], [7.388, 7.988, 16.575], [8.95, 1.655, 18.592], [5.719, 5.686, 14.396], [5.198, 0.626, 17.762], [7.034, 3.488, 16.488], [6.559, 5.496, 19.237], [6.704, 0.471, 16.766], [5.569, 9.717, 14.188], [0.784, 8.639, 19.514], [1.84, 3.78, 15.567], [1.227, 5.913, 19.596], [0.035, 3.243, 14.882], [5.638, 7.488, 17.729]]}, "structure_after_r2SCAN": {"cell_angstrom": [10.5, 10.5, 29.0], "elements": "O Si O O O O Si O O O Si O O O Si O O Si O Si O Si O O O Si O Si Si O Si Si O O O O Si O O O O O Si O O O O O Si Si Si Si O O O O O O O O Si O O Si Si Si O O Si O Si O Hf O O O Hf Hf Hf O O O Hf Hf O O O Hf Hf O O Hf O O O O Hf O O Hf Hf Hf O O O O O O Hf O Hf O O O O O Hf O Hf Hf O Hf O Hf O O O O O O Hf O Hf O O O O O Hf Hf O O O O O Al O Mg O Mg Mg O O Al O Al Al O Mg O O O", "tags": "101011110110010110111010100010111101110000100001001010100100000101101100222222211122122112121111122112221122211121212121212121212211221212111211111111111111111111", "positions_angstrom": [[6.795, 1.486, 15.853], [9.276, 6.598, 9.094], [1.912, 0.098, 11.191], [2.996, 5.014, 5.377], [8.59, 3.241, 10.5], [8.862, 9.074, 13.104], [10.254, 9.725, 16.305], [0.063, 1.145, 12.725], [1.563, 6.036, 7.108], [8.591, 6.071, 10.466], [1.525, 1.337, 12.158], [9.256, 2.443, 7.661], [2.486, 1.594, 9.101], [4.954, 1.962, 13.538], [8.118, 1.306, 7.55], [8.314, 0.598, 11.302], [2.422, 1.48, 13.51], [5.619, 5.34, 8.648], [4.247, 1.042, 11.099], [3.086, 0.479, 10.132], [7.899, 6.969, 14.612], [3.418, 9.474, 7.631], [2.527, 4.78, 10.115], [8.483, 7.932, 8.575], [8.912, 8.915, 15.793], [4.455, 5.193, 6.08], [5.246, 6.572, 5.717], [1.819, 4.564, 6.444], [10.016, 1.428, 14.212], [4.248, 5.209, 7.737], [4.959, 2.227, 11.927], [1.176, 3.946, 10.417], [9.824, 2.322, 19.758], [0.052, 4.702, 11.312], [0.328, 7.123, 9.04], [6.496, 10.211, 13.001], [8.042, -0.011, 12.79], [4.173, 3.607, 11.794], [0.644, 3.569, 8.948], [4.739, 2.2, 7.794], [10.146, 8.079, 6.666], [4.772, 8.794, 7.055], [9.102, 8.038, 14.316], [6.522, 4.073, 8.129], [7.016, 1.912, 6.516], [3.622, 9.763, 9.233], [6.17, 6.789, 8.175], [6.413, 2.363, 11.312], [5.922, 2.996, 7.038], [5.887, 7.631, 6.802], [7.692, 1.865, 10.476], [8.675, 8.676, 7.15], [4.131, -0.119, 14.868], [8.685, 10.321, 7.198], [1.602, 2.693, 11.334], [0.257, 4.085, 6.341], [2.465, 3.141, 6.965], [0.071, 7.396, 14.4], [2.119, 8.528, 7.484], [7.323, 1.287, 8.965], [10.026, 3.853, 7.794], [3.101, 0.407, 6.898], [5.366, 3.873, 5.778], [3.838, 4.981, 11.029], [0.922, 7.451, 7.547], [8.914, 4.672, 11.286], [8.163, 4.795, 12.691], [9.201, 5.213, 8.195], [3.738, 1.416, 14.449], [5.182, 5.342, 10.183], [3.167, 1.871, 7.646], [7.318, 8.254, 6.312], [9.607, 1.865, 21.954], [8.252, 8.869, 23.415], [3.002, 5.364, 23.425], [8.252, 5.364, 23.416], [9.62, 5.364, 21.948], [6.951, 3.612, 23.054], [9.62, 8.866, 21.946], [3.127, 7.774, 15.435], [5.489, 8.83, 19.93], [3.074, 8.727, 18.616], [1.705, 7.114, 23.054], [6.957, 7.115, 23.046], [3.097, 3.702, 18.476], [8.194, 0.129, 21.464], [5.802, 1.867, 23.482], [1.463, 10.04, 18.58], [9.907, 6.685, 18.682], [2.944, 3.607, 21.473], [0.692, 3.456, 17.306], [1.698, 0.117, 23.062], [9.129, 5.241, 19.808], [6.023, 9.089, 15.826], [3.454, 6.076, 12.117], [0.178, 0.254, 15.163], [3.915, 9.084, 16.703], [0.55, 1.865, 23.484], [5.473, 3.612, 21.67], [3.667, 1.852, 17.878], [4.501, 5.07, 17.944], [4.368, 5.365, 21.952], [0.224, 3.612, 21.671], [5.812, 5.37, 23.474], [8.282, 3.054, 17.597], [7.182, 1.858, 19.736], [2.956, 7.117, 21.47], [5.472, 0.119, 21.67], [4.356, 1.866, 21.961], [4.518, 1.59, 19.758], [2.448, 6.931, 19.395], [4.208, 5.901, 19.792], [5.813, 8.863, 23.476], [1.914, 1.459, 19.066], [5.483, 7.116, 21.658], [10.237, 5.976, 16.899], [6.951, 0.118, 23.053], [7.476, -0.23, 18.135], [4.367, 8.866, 21.954], [1.364, 6.749, 15.808], [2.994, 1.868, 23.442], [6.351, 7.098, 19.403], [8.195, 3.606, 21.466], [7.806, 3.69, 19.441], [0.561, 5.368, 23.478], [3.34, 2.297, 15.76], [3.001, 8.868, 23.426], [2.783, 6.232, 17.545], [0.224, 0.119, 21.671], [2.943, 0.128, 21.475], [3.994, 6.375, 13.942], [5.367, 3.387, 17.251], [1.699, 3.612, 23.061], [8.244, 1.867, 23.433], [0.876, 8.649, 16.789], [0.235, 7.116, 21.661], [2.262, 5.244, 14.917], [8.207, 7.117, 21.46], [6.025, 0.28, 19.534], [1.078, 3.374, 19.162], [8.041, 7.409, 18.357], [0.56, 8.862, 23.477], [7.752, 4.346, 15.505], [2.622, 0.119, 17.061], [4.922, 7.964, 13.469], [7.308, 5.311, 14.108], [10.155, 0.061, 17.71], [9.546, 3.991, 16.292], [8.474, 1.063, 13.95], [7.221, 7.595, 16.452], [8.785, 1.221, 18.465], [5.571, 5.356, 14.362], [5.059, 0.228, 17.646], [6.89, 3.092, 16.37], [6.392, 5.057, 19.129], [6.577, 0.059, 16.67], [5.458, 9.428, 14.071], [0.596, 8.233, 19.406], [1.701, 3.4, 15.475], [1.07, 5.495, 19.487], [-0.114, 2.86, 14.836], [5.471, 7.059, 17.583]]}, "run_times": ["melt and quench of 2 cells with the learned potential PET-MAD, 64 runs (162 atoms): 2,383 to 5,736 s each on 4 vCPUs (AMD EPYC, Intel Xeon).", "r²SCAN relaxation, 128 runs (162 atoms): 90 to 1,083 s each on 16 vCPUs (AMD EPYC, Intel Xeon).", "HSE06 single point, 4 runs (162 atoms): 473 to 665 s each on 16 vCPUs (AMD EPYC, Intel Xeon)."]}